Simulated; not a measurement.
{"formula": "ScFe4Ga8", "space_group": "I4/mmm", "property": "plasma frequency and Fermi velocity", "method": {"name": "r²SCAN", "program": "The DFT code and BoltzTraP2 26.3.1", "known_error": "In our tests on 28 metals, its plasma frequencies missed the measured ones by 13% in the median and were mostly too high, most of all in the magnets Fe and FeSn, at 1.7 and 2.6 times the measured."}, "notes": ["BoltzTraP2 interpolated the bands from 285 irreducible k-points. The sums over the Fermi surface are at 300 K, without spin–orbit coupling. The plasma frequency is Drude's, unscreened. All electrons are taken to have one mean free path λ, which isn't calculated. Correlations that make electrons heavier are left out.", "These are the figures of the magnetic order that is given, and can change much with that order.", "The remaining notes are on the crystal's structure and ground state.", "r²SCAN puts the magnetic metals Cr, Fe and Co too low in energy beside many of their compounds, so one that has been made can seem unstable, most of all where that element is among its competing phases.", "r²SCAN can give a metal moments that are too large, or that the real one lacks, and can choose the wrong order."], "values": {"plasma_frequency_eV": 4.29, "rms_fermi_velocity_1e5_m_per_s": 4.72, "resistivity_times_mean_free_path_1e-16_ohm_m2": 14.2, "lowest_plasma_frequency_eV": 3.47, "highest_plasma_frequency_eV": 4.65, "resistivity_times_mean_free_path_along_best_axis_1e-16_ohm_m2": 12.0, "resistivity_times_mean_free_path_along_worst_axis_1e-16_ohm_m2": 22.3, "spin_polarisation_of_current_percent": 25}, "structure": {"cell": {"a": 8.594, "c": 5.073}, "sites": [["Sc", "2a", 0, 0, 0], ["Fe", "8f", 0.25, 0.25, 0.25], ["Ga", "8i", 0.3303, 0, 0], ["Ga", "8j", 0.277, 0.5, 0]], "relaxed_in": "r²SCAN", "starting_structure": "a calculated one from the Alexandria database"}, "ground_state": {"method": "r²SCAN", "program": "dft", "energy_above_hull_meV_per_atom": 38, "magnetic_order": "ferromagnetic"}, "notes_on_the_results": {"notes": ["The plasma frequency is 4.65 eV in the ab plane and 3.47 along c, with a root mean square of 4.29.", "The resistivity times λ is 12.0 × 10⁻¹⁶ Ω m² in the ab plane and 22.3 along c, with a harmonic mean of 14.2.", "The mean plasma frequency is 3.39 eV for the majority spin and 2.63 eV for the minority spin, which add in squares. In these sums the two spins have 0.15 and 0.31 states per eV and atom, with root-mean-square velocities of 6.51 and 3.53 × 10⁵ m/s. With one relaxation time, the current's spin polarisation is 25%, in favour of the majority spin."]}, "run_times": {"this_property": ["r²SCAN single point with band energies, 5 runs (13 atoms, 640 k-points, spin-polarised): from 24 s (bands at 51 k-points) to 52 s (bands at 320 k-points) on 16 vCPUs (AMD EPYC), summing to 3.2 min.", "BoltzTraP2, band interpolation and Boltzmann transport, 3 runs (13 atoms, 13 bands): from 8 s (51 irreducible k-points) to 13 s (285 irreducible k-points) on 4 vCPUs (Intel Xeon), summing to 31 s.", "Together these used 53 vCPU-minutes."]}}